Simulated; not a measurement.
{"formula": "Fe3Si", "space_group": "Fm-3m", "property": "relaxed structure and formation energy", "method": {"name": "r²SCAN", "program": "dft", "known_error": "On magnetic metals in our tests, it missed measured formation enthalpies by 0.08 eV per atom and volumes by 2% on average."}, "notes": ["A learned potential took the relaxation's first steps, and DFT finished it. No distortion of lower symmetry was looked for, except any that an order of spins or orbitals brings, so the crystal may be unstable against one.", "The hull is built from a list of measured and predicted phases of these elements, in the same method. Most of those were relaxed by a learned potential and then loosely by DFT, which in a few left the potential's cell as it was.", "In our tests the cohesive energies of 22 transition metals missed by 0.4 eV per atom on average, and a compound carries its elements' errors in proportion.", "The states at the Fermi level are averaged over about 0.1 eV.", "A label such as Fe1 counts that element's sites, in the structure's order.", "The formation energy is relative to ferromagnetic bcc Fe and diamond Si.", "A real form can lie above another if it is made at high pressure or temperature. DFT can also misrank two forms, as r²SCAN puts rutile above anatase, and hcp Co above bcc.", "r²SCAN puts the magnetic metals Cr, Fe and Co too low in energy beside many of their compounds, so one that has been made can seem unstable, most of all where that element is among its competing phases. In our tests, the formation energies of CoSb, Co₂P, Zr₂Co, HfCo₂, FeGe, FeSi and Cr₃Si lay about 0.1 to 0.2 eV per atom above measured ones, but those of Pt's alloys with Cr or Fe (CrPt₃, FePt, FePt₃ and Fe₃Pt) lay about as far below.", "r²SCAN can give a metal moments that are too large, or that the real one lacks, and can choose the wrong order."], "structure": {"cell": {"a": 5.621}, "sites": [["Fe", "4a", 0, 0, 0], ["Fe", "8c", 0.25, 0.25, 0.25], ["Si", "4b", 0.5, 0.5, 0.5]], "relaxed_in": "r²SCAN", "before_relaxation": {"source": "a measured one from the Crystallography Open Database", "space_group": "Fm-3m", "cell": {"a": 5.662}, "sites": [["Fe", "4a", 0, 0, 0], ["Fe", "8c", 0.25, 0.25, 0.25], ["Si", "4b", 0.5, 0.5, 0.5]]}}, "values": {"formation_energy_eV_per_atom": -0.202, "energy_above_hull_meV_per_atom": 15, "cohesive_energy_eV_per_atom": 4.87, "band_gap_eV": 0.0, "states_at_fermi_level_per_eV_per_atom": 0.69, "unenhanced_sommerfeld_coefficient_mJ_per_K2_per_mol_of_atoms": 1.62, "density_g_per_cm3": 7.31, "volume_Å3_per_atom": 11.1, "magnetic_order": "ferromagnetic", "kind_of_order_is_decided_in_this_method": true, "net_moment_μB_per_formula_unit": 6.55, "dimensions_of_bonding": 3, "is_polar": false, "nearest_neighbours_Å": {"Fe–Fe": 2.43, "Fe–Si": 2.43}, "neighbours": {"Fe1": "8 Fe at 2.43 Å and 6 Si at 2.81 Å", "Fe2": "4 Si at 2.43 Å and 10 Fe (4 at 2.43 and 6 at 2.81 Å)", "Si": "14 Fe (8 at 2.43 and 6 at 2.81 Å)"}, "shortest_distances_of_other_pairs_Å": {"Si–Si": 3.97}, "lowest_mixture_of_other_formulas": [{"formula": "Fe5Si", "space_group": "P-3m1", "share_of_atoms": 0.6, "formation_energy_eV_per_atom": -0.156, "structure_is_from": "Alexandria"}, {"formula": "Fe5Si3", "space_group": "P6_3/mcm", "share_of_atoms": 0.4, "formation_energy_eV_per_atom": -0.239, "structure_is_from": "the Materials Project"}], "energy_above_that_mixture_meV_per_atom": -13}, "measured": ["Measured at an unlisted temperature: a = 5.662 Å (Buschow et al., Journal of Magnetism and Magnetic Materials, 1983; COD 9015475). The relaxed volume is 2.2% smaller.", "The measured enthalpy of formation is −0.267 eV per atom, at 298 K, by metal solution calorimetry, taken here to be of the form with space group Fm-3m (quoted by Kolel-Veetil and Keller, Materials, 2010).", "The measured magnetic order is ferromagnetic, at 300 K, by magnetometry, on a polycrystal (Wang et al., arXiv:2405.01800, 2024).", "The measured net moment is about 4.8 μB per formula unit (quoted by Ležaić et al., arXiv:1012.3463, 2010).", "The measured ordered moment of its Fe atoms is 2.2 μB, the larger of two, with eight Fe neighbours (quoted by Karel et al., Physical Review B, 2015).", "The measured Curie temperature is about 840 K (quoted by Wang et al., arXiv:2405.01800, 2024).", "The measured isotropic shear modulus is 88 GPa (quoted by Zhang et al., Crystals, 2020). In a magnet, the spins and their domains can soften a measured modulus.", "The measured isotropic Young's modulus is 228 GPa (quoted by Zhang et al., Crystals, 2020). In a magnet, the spins and their domains can soften a measured modulus.", "The measured linear thermal expansion is 12 × 10⁻⁶/K, extrapolated from a linear fit above 293 K, at 273 K, by dilatometry, on a polycrystal (Andreyeva and Gel'd, Izvestiya Vysshikh Uchebnykh Zavedeniy. Chernaya Metallurgiya, 1965).", "The measured hyperfine field of its Fe atoms is 33.6 T, the largest, at Fe with eight Fe neighbours, at 5.2 K, by Mössbauer spectroscopy, on a single crystal (Dubiel and Żukrowski, arXiv:1906.03946, 2019).", "A measured enthalpy of formation is usually for about 298 K, and from the elements in their standard states. It includes zero-point motion and the heat that the compound and its elements take up from 0 K, which a calculated formation energy leaves out.", "A real order can be non-collinear, or repeat over a longer distance than any of the few arrangements that are calculated.", "A measured moment includes the orbital part, which a calculation without spin–orbit coupling leaves out.", "An ordered moment that is measured by neutrons includes the orbital part, and in an antiferromagnet is lowered by zero-point fluctuations of the spins, while a calculated one is the spin within a sphere.", "Measured: band gap 0 eV (metallic, no gap).", "Measured: density 7.191 g/cm³ (single crystal, 293 K).", "Measured: density 7.25 g/cm³ (D0_3, from lattice parameters).", "Measured: formation enthalpy -94.13 kJ/mol.", "Measured: formation enthalpy -80.39 kJ/mol (298 K, calorimetry by Körber and Oelsen).", "Measured: formation enthalpy -93.72 kJ/mol.", "Measured: saturation moment per atom 1.27 μB (D0_3, 6.5 K, bulk, prepared at 800 C).", "Measured: saturation moment per atom 1.15 μB (D0_3, polycrystal, 300 K, MPMS magnetometry).", "Measured: saturation moment per atom 1.2 μB (DO3, extrapolated to 0 K).", "Measured: volume 11.24 Å³/atom (diffraction)."], "notes_on_the_results": {"notes": ["The crystal lies 15 meV per atom above another structure of this formula, one from our own calculations in space group Pm-3n. That structure has a formation energy of −0.217 eV per atom and 11.7 Å³ per atom, and is listed with 8 atoms in its primitive cell. On its own mesh of k-points, that structure's gap is zero in r²SCAN.", "The relaxed crystal is itself among the listed phases, one from the Materials Project, and the Materials Project or the COD lists a sample in its space group."]}, "run_times": {"relaxation_and_ground_state": ["r²SCAN single point, 14 runs: from 3 s (4 atoms, 1,024 k-points, light settings) to 56 s (4 atoms, 1,024 k-points, spin-polarised, light settings) on 4 vCPUs, summing to 5.1 min.", "r²SCAN single point, 3 runs (spin-polarised): from 13 s (8 atoms, 1,323 k-points) to 58 s (16 atoms, 490 k-points) on 16 vCPUs, summing to 95 s.", "r²SCAN relaxation (4 atoms, 1,024 k-points, spin-polarised, 7 steps): 31 s on 4 vCPUs (AMD EPYC).", "r²SCAN relaxation, 4 runs (spin-polarised): from 55 s (4 atoms, 17×17×17 k-mesh, 8 steps) to 2.5 min (16 atoms, 210 k-points, 7 steps) on 16 vCPUs, summing to 6.3 min.", "r²SCAN single point with band energies (4 atoms, 17×17×17 k-mesh, bands at 177 k-points, spin-polarised): 43 s on 4 vCPUs (Intel Xeon).", "Together these used 2.5 vCPU-hours."]}}